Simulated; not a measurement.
{"formula": "Cu2O", "space_group": "Pn-3m", "property": "phonon spectrum", "method": {"name": "harmonic phonons by finite displacements in r²SCAN", "program": "The DFT code for the forces and phonopy 4.13 for the interpolation, with our own scripts for the force constants and sums", "known_error": "In our tests of r²SCAN on insulators without moments, the highest optical frequency at Γ, without any longitudinal shift, was typically 1.3% from the measured one (91 crystals) and the entropy at 298 K 1.2% (62), with nine in ten within about 6 and 4%, but one soft polar mode was 30% too low."}, "notes": ["The force constants are from frozen waves at 5 distinct wavevectors, on a superlattice that is at least 12 Å across.", "The LO–TO splitting is from Born charges and ε∞ found by perturbation theory with r²SCAN.", "The optical frequencies at Γ are without the shift of the longitudinal modes.", "The sums over the modes are given whether or not the crystal survives to each temperature, and leave out anharmonicity and thermal expansion.", "An instability between the calculated wavevectors could be missed, as could a weak one to a uniform strain.", "The Debye temperature is that of a Debye spectrum with the same mean frequency, and can lie far from the usual one, which rests on the sound waves.", "The dispersion's lines are in the reciprocal axes of the conventional cell, and run from Γ up to the wave that doubles the primitive cell. A point with * is interpolated, which is least sure for the lowest branches, and can make a real mode imaginary. At ζ = 0 the longitudinal modes have their shift for that direction.", "The remaining notes are on the crystal's structure and ground state.", "r²SCAN binds monovalent Cu in oxides too weakly against divalent Cu and the metal, by about 0.1 eV for each Cu atom in our test against measurement. So it makes Cu₂O unstable against CuO and Cu, though the real one is stable.", "r²SCAN puts Cu's and Ag's filled d levels too high, so such a compound's gap is typically 0.8 to 1.5 eV too narrow, and can close."], "values": {"has_imaginary_modes": false, "highest_frequency_cm-1": 670, "optical_frequencies_at_gamma_cm-1": [72, 72, 72, 89, 89, 153, 153, 153, 356, 526, 526, 526, 646, 646, 646], "highest_longitudinal_frequency_at_gamma_cm-1": 670, "frequencies_at_zone_boundary_cm-1": {"X": [34, 34, 79, 79, 86, 86, 101, 101, 103, 103, 242, 242, 557, 557, 605, 605, 626, 626], "M": [51, 51, 84, 84, 87, 87, 93, 93, 103, 103, 245, 245, 558, 558, 602, 602, 626, 626], "R": [66, 66, 66, 84, 84, 84, 120, 120, 120, 120, 120, 360, 531, 531, 531, 645, 645, 645]}, "dispersion_cm-1": {"(ζ, 0, 0)": {"ζ = 0": [0, 0, 0, 72, 72, 72, 89, 89, 153, 153, 155, 356, 526, 526, 526, 646, 646, 670], "ζ = 1/8*": [9, 9, 45, 73, 73, 73, 88, 90, 147, 147, 158, 346, 531, 531, 534, 644, 644, 665], "ζ = 1/4*": [20, 20, 74, 76, 76, 81, 86, 94, 132, 132, 173, 319, 541, 541, 554, 638, 638, 652], "ζ = 3/8*": [30, 30, 76, 81, 81, 82, 98, 99, 114, 114, 203, 283, 552, 552, 579, 630, 630, 631], "ζ = 1/2": [34, 34, 79, 79, 86, 86, 101, 101, 103, 103, 242, 242, 557, 557, 605, 605, 626, 626]}, "(ζ, ζ, 0)": {"ζ = 0": [0, 0, 0, 72, 72, 72, 89, 89, 153, 153, 155, 356, 526, 526, 526, 646, 646, 670], "ζ = 1/8*": [14, 17, 61, 73, 74, 75, 88, 91, 142, 148, 156, 337, 531, 535, 544, 642, 643, 659], "ζ = 1/4*": [31, 33, 76, 76, 80, 85, 93, 95, 116, 136, 180, 299, 542, 553, 576, 631, 632, 636], "ζ = 3/8*": [46, 49, 79, 81, 83, 85, 92, 99, 100, 118, 224, 262, 553, 563, 598, 606, 625, 629], "ζ = 1/2": [51, 51, 84, 84, 87, 87, 93, 93, 103, 103, 245, 245, 558, 558, 602, 602, 626, 626]}, "(ζ, ζ, ζ)": {"ζ = 0": [0, 0, 0, 72, 72, 72, 89, 89, 153, 153, 155, 356, 526, 526, 526, 646, 646, 670], "ζ = 1/8*": [20, 20, 71, 74, 75, 75, 90, 90, 144, 144, 153, 331, 534, 534, 554, 642, 642, 653], "ζ = 1/4": [44, 44, 78, 86, 86, 88, 91, 91, 128, 128, 164, 304, 543, 543, 601, 609, 636, 636], "ζ = 3/8*": [62, 62, 73, 82, 86, 86, 108, 108, 121, 121, 143, 332, 537, 537, 558, 634, 641, 641], "ζ = 1/2": [66, 66, 66, 84, 84, 84, 120, 120, 120, 120, 120, 360, 531, 531, 531, 645, 645, 645]}}, "density_of_states": {"bin_width_cm-1": 40, "percent_of_modes": [4, 16, 31, 5, 3, 2, 2, 3, 1, 0, 0, 0, 0, 11, 5, 15, 2]}, "mean_frequency_cm-1": 272, "mean_frequency_by_element_cm-1": {"Cu": 145, "O": 524}, "debye_temperature_of_the_mean_frequency_K": 521, "widest_gap_cm-1": 166, "branch_groups": [{"branches": 12, "range_cm-1": [0, 360], "kinetic_energy_percent": {"Cu": 93}}, {"branches": 6, "range_cm-1": [526, 670], "kinetic_energy_percent": {"O": 85, "Cu": 15}}], "zero_point_energy_meV_per_atom": 50.5, "vibrational_free_energy_meV_per_atom": {"50 K": 50, "100 K": 44, "200 K": 24, "298 K": -4, "600 K": -131, "1000 K": -355}, "vibrational_entropy_J_per_K_mol_atoms": {"50 K": 5.7, "100 K": 13.5, "200 K": 24.3, "298 K": 31.9, "600 K": 47.5, "1000 K": 59.7}, "isochoric_heat_capacity_J_per_K_mol_atoms": {"50 K": 8.9, "100 K": 13.5, "200 K": 17.8, "298 K": 20.5, "600 K": 23.5, "1000 K": 24.4}, "isochoric_specific_heat_at_298_K_J_per_g_K": 0.43, "mean_on_site_force_constant_N_per_m": {"Cu": 160, "O": 285}, "rms_displacement_along_one_axis_at_298_K_Å": {"Cu": 0.157, "O": 0.151}, "rms_displacement_along_one_axis_at_0_K_Å": {"Cu": 0.056, "O": 0.059}}, "measured": ["The measured heat capacity is 21.2 J/(K·mol of atoms), at 298 K (quoted by the CRC Handbook of Chemistry and Physics, 2000).", "The measured standard entropy is 30.8 J/(K·mol of atoms), at 298 K (assessed by Robie and Hemingway, U.S. Geological Survey Bulletin 2131, 1995).", "The measured highest infrared-active phonon that isn't an LO mode is about 605 cm⁻¹, by infrared reflectance, on a single crystal (Burlakov et al., arXiv:cond-mat/9812122, 1998).", "A measured heat capacity is at constant pressure, and so tends to lie above one at constant volume. It also includes any share of the spins and of the conduction electrons.", "A measured entropy includes any share of the spins and of the conduction electrons, and what expansion adds, which a value at a fixed volume leaves out.", "A measured frequency includes anharmonicity, which a harmonic one leaves out, and a mode that the measurement doesn't see can lie higher.", "Measured: Debye temperature 188 K (cuprite, 298 K).", "Measured: Debye temperature 181 K (from elastic constants).", "Measured: heat capacity 63.64 J/(mol K), or 21.21 J/(K·mol of atoms) (cuprite, 298 K).", "Measured: heat capacity 63.6 J/(mol K), or 21.2 J/(K·mol of atoms) (298 K).", "Measured: heat capacity 63.64 J/(mol K).", "Measured: highest zone-centre phonon 605 cm⁻¹ (cuprite, single crystal, infrared reflectance with Kramers-Kronig transformation).", "Measured: standard entropy 31 J/(K·mol of atoms) (cubic, 298 K).", "Measured: standard entropy 92.341 J/(mol K) (298.15 K).", "Measured: standard entropy 93.14 J/(mol K) (cuprite, 298 K)."], "structure": {"origin_choice": 2, "cell": {"a": 4.246}, "sites": [["Cu", "4b", 0, 0, 0], ["O", "2a", 0.25, 0.25, 0.25]], "relaxed_in": "r²SCAN", "starting_structure": "a measured one from the Crystallography Open Database"}, "ground_state": {"method": "r²SCAN", "program": "dft", "energy_above_hull_meV_per_atom": 27, "magnetic_order": "none"}, "notes_on_the_results": {"notes": ["The zone's boundary is listed only where a wave doubles the cell. The softest mode there has 84% of its kinetic energy on Cu and 16% on O, and moves the atoms mostly across the wavevector. O moves furthest."]}, "run_times": {"this_property": ["r²SCAN single point (6 atoms, 1,024 k-points): 5 s on 4 vCPUs (AMD EPYC).", "r²SCAN single point, 10 runs: from 24 s (6 atoms, 1,024 k-points) to 2.3 min (24 atoms, 256 k-points) on 16 vCPUs, summing to 11 min.", "r²SCAN DFPT permittivity and Born charges with their ground state (6 atoms, 500 k-points, 1,152-point k-mesh for the field's response in a reduced basis): 3.4 min on 4 vCPUs (AMD EPYC).", "phonopy, phonon spectrum and thermal properties from given force constants (6 atoms): 2 s on 4 vCPUs (AMD EPYC).", "phonopy, phonon density of states from given force constants (6 atoms): 2 s on 4 vCPUs (AMD EPYC).", "phonopy, phonon dispersion from given force constants (6 atoms): 2 s on 4 vCPUs (AMD EPYC).", "Together these used 3.1 vCPU-hours."]}}